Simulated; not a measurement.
{"formula": "Sr2NiF7", "space_group": "P2_1/c", "property": "refractive index and optical absorption", "method": {"name": "r²SCAN+U by independent particles, moved to HSE06's gap, without excitons, local fields, phonons or spin–orbit coupling", "program": "dft", "known_error": "We have no test on magnets, and in our tests on 54 other crystals with direct gaps over 1.2 eV, it missed the refractive index measured below the gap by 3% on average."}, "notes": ["The onsets share the error of HSE06's gap. In our tests on 44 magnetic insulators of 3d metals, HSE06 missed the measured gap, mostly an edge of absorption, by 0.7 eV on average, and was usually too wide.", "Coordinates of k are in the reciprocal axes of the conventional cell.", "The remaining notes are on the crystal's structure and ground state.", "In our tests on five chlorides and bromides, the gap in r²SCAN with a U was up to 1.5 eV too narrow. We have tested no fluoride, whose gap may be several eV too narrow.", "r²SCAN+U can choose the wrong magnetic order, or give one to a crystal that really has none."], "caution": "Some of these results are doubtful; see the notes after them.", "structure": {"cell": {"a": 5.413, "b": 10.759, "c": 9.25, "beta": 92.78}, "sites": [["Sr", "4e", 0.2359, 0.0643, 0.1385], ["Sr", "4e", 0.2277, 0.6699, 0.0317], ["Ni", "4e", 0.2995, 0.1362, 0.7062], ["F", "4e", 0.0585, 0.2441, 0.7567], ["F", "4e", 0.0394, 0.4928, 0.1627], ["F", "4e", 0.1326, 0.6189, 0.5022], ["F", "4e", 0.2537, 0.1919, 0.5237], ["F", "4e", 0.3744, 0.0807, 0.8858], ["F", "4e", 0.4682, 0.5281, 0.858], ["F", "4e", 0.4524, 0.7271, 0.2678]], "relaxed_in": "r²SCAN+U (U = 2.4 eV on Ni)", "starting_structure": "a guess, made by putting other elements into another crystal's structure, and relaxing or resizing it with learned potentials"}, "values": {"refractive_index_at_long_wavelengths": 1.57, "electronic_permittivity": 2.46, "refractive_index_at_589_nm": 1.59, "refractive_index_at_589_nm_by_polarisation": {"at 3° from a": 1.57, "along b": 1.58, "nearly perpendicular to the ab plane": 1.62}, "birefringence_at_long_wavelengths": 0.046, "birefringence_at_589_nm": 0.049, "abbe_number": 32, "onset_of_direct_absorption_at_1_per_μm_eV": 3.34, "onset_above_band_gap_eV": 0.04, "onset_of_direct_absorption_at_10_per_μm_eV": 4.95, "direct_absorption_at_589_nm_per_μm": 0, "efficiency_of_an_ideal_solar_cell_0.5_μm_thick_by_direct_absorption_percent": 1.4}, "ground_state": {"method": "r²SCAN+U", "program": "dft", "energy_above_hull_meV_per_atom": 1, "magnetic_order": "ferromagnetic", "kind_of_order_is_decided_in_this_method": false}, "notes_on_the_results": {"notes": ["Every transition is moved up by 1.88 eV, which makes the least direct gap 3.30 eV, as in HSE06. That is also its band gap.", "The transition across r²SCAN+U's least direct gap, at a point near k = (0.03, 0, 0.4), is forbidden or nearly so: its Kane energy 2|p|²/m is under 0.01 eV. No transition at that point up to 3.0 eV higher has a mean Kane energy of 1 eV.", "Some polarisation reaches 1 per μm at 3.32 eV, but from 3.69 to 3.96 eV none does, and only at 4.11 eV do they all. The first polarisation lies along a and the last perpendicular to the bc plane, 5° apart. In between, the strongest absorption falls back to 0.00 per μm, at 3.84 eV.", "Up to 10 eV, the mean ε₂, smoothed by 0.1 eV, has 5 peaks, of which the lowest in energy and the most prominent are 0.21 at 3.5 eV, 0.85 at 5.9 eV, 2.5 at 7.1 eV and 1.4 at 8.6 eV.", "The shift exceeds the gap that it corrects, so the strength of the absorption near the edge is uncertain. Where that absorption is strong, the index is uncertain too, even at long wavelengths. In a magnet one shift for all transitions is crude, and those within an ion's own shell, which colour many such crystals, are missing.", "A weaker band lies below the main absorption, and the onset at 1 per μm may be either's.", "The remaining notes are on the crystal's structure and ground state.", "The crystal's relaxation moved far from the starting structure.", "The magnetic order is undecided, since the lowest states are too close to rank with confidence."]}, "run_times": {"this_property": ["HSE06 single point with band energies (40 atoms, 16 k-points, bands at 6 k-points, spin-polarised): 70 s on 32 vCPUs (AMD EPYC).", "r²SCAN+U single point with independent-particle optics (40 atoms, 72 k-points, 353 bands, k·p interpolation between the k-points, spin-polarised): 4.4 min on 16 vCPUs (Intel Xeon).", "r²SCAN+U single point with independent-particle optics (40 atoms, 72 k-points, 1 k-point for the optics, 111 empty bands, spin-polarised): 2.7 min on 16 vCPUs (AMD EPYC).", "Together these used 2.5 vCPU-hours."]}}